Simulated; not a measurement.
{"formula": "AlTe", "space_group": "C2/m", "property": "effective masses", "method": {"name": "r²SCAN+rVV10 without spin–orbit coupling or phonons, as the bare bands' conductivity masses, averaged over each edge's carriers at 300 K", "program": "The DFT code and BoltzTraP2 26.3.1", "known_error": "Our tests don't cover masses that fail their checks, or that are from a gap under 0.1 eV."}, "notes": ["The remaining notes are on the crystal's structure and ground state.", "The gap in r²SCAN+rVV10 is typically 20 to 30% too narrow, by our tests."], "caution": "Some of these results are doubtful; see the notes after them.", "structure": {"cell": {"a": 17.989, "b": 4.093, "c": 10.701, "beta": 106.44}, "sites": [["Al", "4i", 0.0656, 0, 0.0864], ["Al", "4i", 0.255, 0, 0.6962], ["Al", "4i", 0.3592, 0, 0.5782], ["Te", "4i", 0.0451, 0, 0.3265], ["Te", "4i", 0.3432, 0, 0.3234], ["Te", "4i", 0.344, 0, 0.9431]], "relaxed_in": "r²SCAN+rVV10", "starting_structure": "a calculated one from the Alexandria database"}, "values": {"electron_mass_mₑ": null, "hole_mass_mₑ": null}, "ground_state": {"method": "r²SCAN+rVV10", "program": "dft", "energy_above_hull_meV_per_atom": 3, "magnetic_order": "none"}, "notes_on_the_results": {"notes": ["Carrier masses, by BoltzTraP2 on the DFT code's bands in r²SCAN+rVV10 without spin–orbit coupling, whose gap is 1.78 eV. They are averaged over the carriers in all of a band edge's valleys at 300 K, with one relaxation time. Below, k is in the reciprocal axes of the conventional cell. The figures in these notes are only a guide, and aren't given as values.", "Electrons, whose edge lies at a point near k = (0, 0.36, 0.49): 0.37 mₑ at 11° from the normal to the bc plane, 0.63 along b and 0.89 at 11° from c, with a harmonic mean of 0.56. Within the layers the mass runs from 0.45 mₑ at 25° from [101] to 0.63 along b, with a harmonic mean of 0.52. Their density-of-states mass, with all bands and valleys, is 1.23 mₑ. At the edge's own wavevector, the next band lies 0.06 eV higher. Among the states within 0.1 eV of the edge, that vertical distance falls to about 0.01 eV.", "Holes, whose edge lies at a point near k = (0.78, 0, 0.08): 0.44 mₑ at 3° from a, 1.33 along b and 1.62 at 3° from the normal to the ab plane, with a harmonic mean of 0.83. Within the layers the mass runs from 0.90 mₑ at 25° from [101] to 1.33 along b, with a harmonic mean of 1.08. Their band comes within 0.02 eV of that edge at the zone-boundary point k = (1, 0, −0.5). Their density-of-states mass, with all bands and valleys, is 1.45 mₑ. At the edge's own wavevector, the next band lies 0.29 eV lower. Among the states within 0.1 eV of the edge, that vertical distance falls to about 0.03 eV.", "The interpolation failed our checks on a uniform k-mesh of 144 points, so these masses are from one of 480, with any finer points near the band edges.", "These masses aren't settled, since they fail our usual checks: an interpolated band edge lies 35 meV from the calculated one.", "The remaining notes are on the crystal's structure and ground state.", "An estimate puts this formula's other structure higher. It rests on a stored DFT result in the DFT code's r²SCAN, shifted by a fit to the scale of the DFT code's r²SCAN+rVV10. Only the shift depends on a structure that a learned potential relaxed."]}, "run_times": {"this_property": ["r²SCAN+rVV10 single point with band energies, 17 runs (12 atoms, 36 k-points): from 9 s (bands at 43 k-points) to 56 s (bands at 995 k-points) on 16 vCPUs (AMD EPYC), summing to 8.2 min.", "r²SCAN+rVV10 single point with band energies, 2 runs (12 atoms, 36 k-points, bands at 2 k-points): 12 to 14 s each on 4 vCPUs (AMD EPYC).", "BoltzTraP2, band interpolation and Boltzmann transport (12 atoms, 6 bands, 806 irreducible k-points): 24 s on 4 vCPUs (Intel Xeon).", "BoltzTraP2, band interpolation and Boltzmann transport (12 atoms, 6 bands, 2,360 irreducible k-points): 4.5 min on 32 vCPUs (AMD EPYC).", "Together these used 4.6 vCPU-hours."]}}